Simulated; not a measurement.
{"formula": "AuAlSn", "space_group": "P4/nmm", "property": "band gap", "method": {"name": "HSE06, without phonons or spin–orbit coupling", "program": "dft", "known_error": "In our tests HSE06 closed several narrow gaps, of up to 0.3 eV, and an optical one of 0.75 eV. A zero can also be false where the real crystal has a lower symmetry."}, "notes": ["The remaining notes are on the crystal's structure and ground state.", "r²SCAN puts grey tin, the reference for Sn, about 0.1 eV per atom too far below white tin, the metal (against the real difference in Mehl et al., arXiv:2010.07168). So a metal's formation energy can be about 0.1 eV too high for each Sn atom, as our fit to measured intermetallics also finds, with a wide scatter. That changes its energy above the hull only where elemental Sn is a competing phase."], "values": {"band_gap_eV": 0.0, "band_gap_with_spin_orbit_eV": null}, "structure": {"origin_choice": 2, "cell": {"a": 4.513, "c": 6.317}, "sites": [["Au", "2c", 0.25, 0.25, 0.2065], ["Al", "2a", 0.75, 0.25, 0], ["Sn", "2b", 0.75, 0.25, 0.5]], "relaxed_in": "r²SCAN", "starting_structure": "a calculated one from the Alexandria database"}, "ground_state": {"method": "r²SCAN", "program": "dft", "energy_above_hull_meV_per_atom": 56, "band_gap_eV": 0.0, "band_gap_with_spin_orbit_eV": 0.0, "magnetic_order": "none"}, "notes_on_the_results": {"notes": ["HSE06 with spin–orbit coupling wasn't run, since so plain a metal would have no gap with it either."]}, "run_times": {"this_property": ["HSE06 single point with band energies (6 atoms, 108 k-points, bands at 5 k-points): 18 s on 16 vCPUs (AMD EPYC)."]}}